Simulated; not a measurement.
{"formula": "CaAg2SiSe4", "space_group": "I222", "property": "electric field gradients and quadrupole couplings", "method": {"name": "r²SCAN+rVV10", "program": "dft", "known_error": "In our tests on 74 crystals, 83 quadrupole couplings of various elements lay typically 10% from the measured ones, and within 25% four times in five, though small ones can be far off."}, "notes": ["The gradients are for atoms at rest. Vzz is the tensor's principal value of largest size. A coupling is the size of eQVzz/h, for the isotope's tabulated quadrupole moment Q (Stone, IAEA, INDC(NDS)-0833, 2021).", "The remaining notes are on the crystal's structure and ground state.", "r²SCAN+rVV10 puts Cu's and Ag's filled d levels too high, so such a compound's gap is typically 0.6 to 1.1 eV too narrow, and can close."], "caution": "Some of these results are doubtful; see the notes after them.", "structure": {"cell": {"a": 7.099, "b": 7.331, "c": 7.322}, "sites": [["Ag", "4g", 0, 0.2983, 0], ["Ca", "2b", 0.5, 0, 0], ["Si", "2c", 0, 0, 0.5], ["Se", "8k", 0.1851, 0.1773, 0.318]], "relaxed_in": "r²SCAN+rVV10", "starting_structure": "a calculated one, made by putting other elements into a structure from the Materials Project or the Crystallography Open Database and relaxing it with the learned potential PET-OMat"}, "values": {"sites": {"Ag": {"Vzz_1e21_V_per_m2": 12.2, "asymmetry": 0.8}, "Ca": {"Vzz_1e21_V_per_m2": -2.58, "asymmetry": 0.03, "Vzz_axis": "along b", "isotope": "43Ca", "quadrupole_coupling_size_MHz": 2.55, "highest_NQR_line_MHz": 0.545}, "Si": {"Vzz_1e21_V_per_m2": 0.53, "asymmetry": 0.2}, "Se": {"Vzz_1e21_V_per_m2": 22.8, "asymmetry": 0.59}}}, "ground_state": {"method": "r²SCAN+rVV10", "program": "dft", "energy_above_hull_meV_per_atom": 42, "magnetic_order": "none"}, "notes_on_the_results": {"notes": ["Where the asymmetry is near 1, Vzz's sign and axis say little."]}, "run_times": {"this_property": ["r²SCAN+rVV10 single point with electric field gradients (8 atoms, 192 k-points): 26 s on 4 vCPUs (AMD EPYC)."]}}